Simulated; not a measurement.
{"formula": "C4H4CdN6S4", "space_group": "C2/c", "property": "electric field gradients and quadrupole couplings", "method": {"name": "r²SCAN+rVV10", "program": "dft", "known_error": "In our tests on 74 crystals, 83 quadrupole couplings of various elements lay typically 10% from the measured ones, and within 25% four times in five, though small ones can be far off."}, "notes": ["The gradients are for atoms at rest. Vzz is the tensor's principal value of largest size. A coupling is the size of eQVzz/h, for the isotope's tabulated quadrupole moment Q (Stone, IAEA, INDC(NDS)-0833, 2021). A site's number counts its element's sites in the structure's order.", "Our tests had no ²H, and no ¹⁴N in a molecule. Where water or a CH₃, NH₃ or NH₄ group turns, a measured coupling is an average, and can be far smaller.", "The remaining notes are on the crystal's structure and ground state.", "The gap in r²SCAN+rVV10 is typically 20 to 30% too narrow, by our tests."], "caution": "Some of these results are doubtful; see the notes after them.", "structure": {"cell": {"a": 12.344, "b": 10.803, "c": 7.709, "beta": 93.05}, "sites": [["Cd", "4e", 0, 0.0816, 0.25], ["C", "8f", 0.1115, 0.3789, 0.6273], ["C", "8f", 0.1241, 0.1576, 0.58], ["N", "8f", 0.0543, 0.3411, 0.4874], ["N", "8f", 0.0631, 0.2169, 0.4632], ["N", "8f", 0.117, 0.4964, 0.6786], ["H", "8f", 0.0611, 0.4417, 0.1274], ["H", "8f", 0.1635, 0.4811, 0.2856], ["S", "8f", 0.1497, -0.001, 0.0668], ["S", "8f", 0.1789, 0.2578, 0.7397]], "relaxed_in": "r²SCAN+rVV10", "starting_structure": "a measured one from the Crystallography Open Database"}, "values": {"sites": {"Cd": {"Vzz_1e21_V_per_m2": -7.53, "asymmetry": 0.16}, "C1": {"Vzz_1e21_V_per_m2": -1.78, "asymmetry": 0.4}, "C2": {"Vzz_1e21_V_per_m2": -1.31, "asymmetry": 0.53}, "N1": {"Vzz_1e21_V_per_m2": 8.07, "asymmetry": 0.5, "Vzz_axis": "at 45° to its shortest bond (to C)", "isotope": "14N", "quadrupole_coupling_size_MHz": 3.99, "highest_NQR_line_MHz": 3.49}, "N2": {"Vzz_1e21_V_per_m2": 6.37, "asymmetry": 0.85, "Vzz_axis": "at 43° to its shortest bond (to C)", "isotope": "14N", "quadrupole_coupling_size_MHz": 3.15, "highest_NQR_line_MHz": 3.03}, "N3": {"Vzz_1e21_V_per_m2": -8.26, "asymmetry": 0.37, "Vzz_axis": "at 85° to the line to its nearest atom, an H", "isotope": "14N", "quadrupole_coupling_size_MHz": 4.08, "highest_NQR_line_MHz": 3.44}, "H1": {"Vzz_1e21_V_per_m2": 2.94, "asymmetry": 0.21, "isotope": "2H", "quadrupole_coupling_size_MHz": 0.203, "highest_NQR_line_MHz": 0.163}, "H2": {"Vzz_1e21_V_per_m2": 3.58, "asymmetry": 0.18, "isotope": "2H", "quadrupole_coupling_size_MHz": 0.248, "highest_NQR_line_MHz": 0.197}, "S1": {"Vzz_1e21_V_per_m2": 20.7, "asymmetry": 0.63, "isotope": "33S", "quadrupole_coupling_size_MHz": 34.8, "highest_NQR_line_MHz": 18.5}, "S2": {"Vzz_1e21_V_per_m2": 16.6, "asymmetry": 0.9, "isotope": "33S", "quadrupole_coupling_size_MHz": 27.9, "highest_NQR_line_MHz": 15.8}}}, "ground_state": {"method": "r²SCAN+rVV10", "program": "dft", "energy_above_hull_meV_per_atom": 215, "magnetic_order": "none"}, "notes_on_the_results": {"notes": ["By Löwdin's projections, N1's p orbital along the axis of Vzz holds 1.00 electrons, and the two across it 1.43 each on average; N2's p orbital along the axis of Vzz holds 1.03 electrons, and the two across it 1.41 each on average; N3's p orbital along the axis of Vzz holds 1.67 electrons, and the two across it 1.28 each on average. These counts move charge from anions to cations, so they compare only between sites with like neighbours, and to about 0.03 electron. In our tests such counts followed large changes of a gradient, but not always those of about 10%.", "Where the asymmetry is near 1, Vzz's sign and axis say little."]}, "run_times": {"this_property": ["r²SCAN+rVV10 single point with electric field gradients (38 atoms, 80 k-points): 17 s on 16 vCPUs (AMD EPYC).", "r²SCAN+rVV10 single point (38 atoms, 80 k-points): 27 s on 16 vCPUs (AMD EPYC).", "Together these used 12 vCPU-minutes."]}}